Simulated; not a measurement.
{"formula": "La2BiO5", "space_group": "C2", "property": "spontaneous polarisation and its reversal", "method": {"name": "r²SCAN, with a search for a non-polar structure from which the Berry phase could be followed, at 0 K", "program": "The DFT code, with our own scripts for that search", "known_error": "In our tests on eight crystals a second program repeated the reference's energy within about 4 meV per atom, but those references all had sound paths to their crystals, and lay less than 200 meV per atom above them."}, "notes": ["The reference was relaxed with its symmetry held, and is given with its own axes, origin and order of sites.", "The search went on to far references, which take a large shear, or a shift of over 1.2 Å for some atom or 0.56 Å as a root mean square.", "Of six far references that were found, DFT was given only the one that a learned potential, PET-OMat, chose after relaxing each itself. No value here is the potential's.", "References were sought only in the crystal's primitive cell. An antipolar order that needs a larger cell wasn't tried, and could lie far lower, even below the crystal.", "The values leave out spin–orbit coupling.", "The remaining notes are on the crystal's structure and ground state.", "The gap in r²SCAN is typically 20 to 30% too narrow, by our tests."], "caution": "Some of these results are doubtful; see the notes after them.", "structure": {"cell": {"a": 5.684, "b": 17.008, "c": 5.613, "beta": 93.78}, "sites": [["La", "2a", 0, 0, 0], ["La", "2a", 0, 0.3247, 0], ["La", "2a", 0, 0.6618, 0], ["La", "2b", 0, 0.1633, 0.5], ["Bi", "2b", 0, 0.5115, 0.5], ["Bi", "2b", 0, 0.8074, 0.5], ["O", "4c", 0.1603, 0.4259, 0.7337], ["O", "4c", 0.2351, 0.7451, 0.2616], ["O", "4c", 0.2383, 0.585, 0.7373], ["O", "4c", 0.2495, 0.2531, 0.2447], ["O", "4c", 0.248, 0.5518, 0.2616]], "relaxed_in": "r²SCAN", "starting_structure": "a calculated one from the Alexandria database"}, "values": {"spontaneous_polarisation_μC_per_cm2": null, "switching_barrier_upper_bound_meV_per_atom": null, "polar_well_depth_upper_bound_meV_per_atom": null, "ideal_switching_field_upper_bound_MV_per_cm": null, "reference_energy_above_the_crystal_meV_per_atom": 56.4, "reference_structure": {"space_group": "C222", "cell": {"a": 5.681, "b": 16.778, "c": 5.637}, "sites": [["La", "2a", 0, 0, 0], ["La", "2c", 0.5, 0, 0.5], ["La", "4g", 0, 0.3364, 0], ["Bi", "4h", 0, 0.1512, 0.5], ["O", "4k", 0.25, 0.25, 0.2981], ["O", "8l", 0.2399, 0.0789, 0.2628], ["O", "8l", 0.2443, 0.1036, 0.755]]}}, "ground_state": {"method": "r²SCAN", "program": "dft", "energy_above_hull_meV_per_atom": 109, "magnetic_order": "none"}, "notes_on_the_results": {"notes": ["No polarisation or barrier is given. The reference is a non-polar structure halfway to the reversed crystal, but it has no gap, or one under 0.15 eV, in r²SCAN (whose gaps are usually too narrow). Each atom is taken straight to a nearby place of its kind in the reversed copy, so routes on which a group turns far, and most on which layers slide, aren't tried.", "With no path to it, a reference this high says little of how firmly the crystal is polar, and no depth is given for the polar well.", "A far one, in space group C2/m, lies 27.9 meV per atom above the crystal. It gives no polarisation, since it has no gap, or one under 0.15 eV, in r²SCAN (whose gaps are usually too narrow)."]}, "run_times": {"this_property": ["r²SCAN relaxation (16 atoms, 36 k-points, 8 steps): 34 s on 4 vCPUs (AMD EPYC).", "r²SCAN relaxation, 4 runs (16 atoms): from 14 s (36 k-points, 8 steps) to 41 s (144 k-points, 5 steps) on 16 vCPUs (AMD EPYC), summing to 2.0 min.", "r²SCAN single point (16 atoms, 324 k-points): 20 s on 16 vCPUs (AMD EPYC).", "The learned potential PET-OMat, screening of polarisation-switching paths (16 atoms, 6 paths): 23 s on 4 vCPUs (Intel Xeon).", "Together these used 42 vCPU-minutes."]}}